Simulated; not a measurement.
{"formula": "PaCuGe", "space_group": "P-6m2", "property": "relaxed structure and formation energy", "method": {"name": "r²SCAN", "program": "dft", "known_error": "On compounds of Pa to Cm in our tests, with or without rVV10, it missed over 50 measured formation enthalpies by 0.07 to 0.08 eV per atom and 147 volumes by 2.2% on average. Its competing phases and elements may have used any of our builds. Put on one zero, their energies agreed within 0.13 meV per atom in nine of ten, but about one magnetic run in fifty ended in another state."}, "notes": ["The hull is built from a list of measured and predicted phases of these elements, in the same method. Most of those were relaxed by a learned potential and then loosely by DFT, which in a few left the potential's cell as it was.", "In our tests the cohesive energies of 22 transition metals missed by 0.4 eV per atom on average, and a compound carries its elements' errors in proportion.", "In our tests the cohesive energies of Th to Cm missed by up to 1 eV per atom.", "The states at the Fermi level are averaged over about 0.1 eV.", "Few compounds of Pa have been made, so a missing competing phase is likelier than usual.", "Protactinium has no stable isotope, so this crystal is radioactive.", "DFT can miss strong correlation in the 5f bands of protactinium, so the real states at the Fermi level may be quite different."], "structure": {"cell": {"a": 4.082, "c": 3.936}, "sites": [["Pa", "1a", 0, 0, 0], ["Cu", "1d", "1/3", "2/3", 0.5], ["Ge", "1f", "2/3", "1/3", 0.5]], "relaxed_in": "r²SCAN", "before_relaxation": {"source": "a calculated one, made by putting other elements into a structure from the Materials Project or the Crystallography Open Database and relaxing it with the learned potential PET-OMat", "space_group": "P-6m2", "cell": {"a": 4.123, "c": 3.902}, "sites": [["Pa", "1a", 0, 0, 0], ["Cu", "1d", "1/3", "2/3", 0.5], ["Ge", "1f", "2/3", "1/3", 0.5]]}}, "values": {"formation_energy_eV_per_atom": -0.408, "energy_above_hull_meV_per_atom": 7, "cohesive_energy_eV_per_atom": 5.12, "band_gap_eV": 0.0, "states_at_fermi_level_per_eV_per_atom": 0.37, "unenhanced_sommerfeld_coefficient_mJ_per_K2_per_mol_of_atoms": 0.88, "density_g_per_cm3": 10.73, "volume_Å3_per_atom": 18.94, "magnetic_order": "none", "formation_energy_with_spin_orbit_eV_per_atom": -0.437, "band_gap_with_spin_orbit_eV": 0.0, "states_at_fermi_level_with_spin_orbit_per_eV_per_atom": null, "dimensions_of_bonding": 3, "is_polar": false, "nearest_neighbours_Å": {"Cu–Ge": 2.36, "Pa–Cu": 3.07}, "neighbours": {"Pa": "6 Cu at 3.07 Å and 6 Ge at 3.07 Å", "Cu": "3 Ge at 2.36 Å and 6 Pa at 3.07 Å", "Ge": "3 Cu at 2.36 Å and 6 Pa at 3.07 Å"}, "shortest_distances_of_other_pairs_Å": {"Pa–Pa": 3.94, "Cu–Cu": 3.94, "Ge–Ge": 3.94}, "lowest_mixture_of_other_formulas": [{"formula": "Pa3Cu4Ge4", "space_group": "Immm", "share_of_atoms": 0.458, "formation_energy_eV_per_atom": -0.385, "structure_is_from": "Alexandria"}, {"formula": "Pa5Ge4", "space_group": "P6_3/mcm", "share_of_atoms": 0.375, "formation_energy_eV_per_atom": -0.563, "structure_is_by_analogy": true}, {"formula": "Cu", "share_of_atoms": 0.167}], "energy_above_that_mixture_meV_per_atom": -20}, "notes_on_the_results": {"notes": ["DFT reaches this structure both by itself and after a learned potential has taken the relaxation's first steps. No distortion of lower symmetry was looked for, except any that an order of spins or orbitals brings, so the crystal may be unstable against one.", "The values with spin–orbit coupling rest on a further run, with no atom moved. All the others leave it out. With Pa to Cm we haven't tested the coupling's effect on the formation energy against measurement, and it can differ much between functionals and between programs. The states vary steeply with energy near the Fermi level, so their average can be far from the density at that level itself.", "The formation energy is relative to tetragonal Pa, fcc Cu and diamond Ge.", "The crystal lies 7 meV per atom above another structure of this formula, one from OQMD in space group P6_3/mmc. That structure has a formation energy of −0.415 eV per atom and 18.9 Å³ per atom, and is listed with 6 atoms in its primitive cell. On its own mesh of k-points, that structure's gap is zero in r²SCAN.", "No lower state came from starting with parallel or opposed spins."]}, "run_times": {"relaxation_and_ground_state": ["r²SCAN single point, 12 runs: from 6 s (3 atoms, 9×9×9 k-mesh, light settings) to 45 s (6 atoms, 500 k-points, spin-polarised, light settings) on 4 vCPUs (Intel Xeon), summing to 3.1 min.", "r²SCAN relaxation, 3 runs (3 atoms): from 6 s (7×7×7 k-mesh, 4 steps) to 11 s (810 k-points, 6 steps) on 4 vCPUs (Intel Xeon), summing to 27 s.", "r²SCAN relaxation (3 atoms, 4,352 k-points, 3 steps): 10 s on 16 vCPUs (Intel Xeon).", "r²SCAN single point with band energies (3 atoms, 10×10×10 k-mesh, bands at 288 k-points): 18 s on 4 vCPUs (Intel Xeon).", "r²SCAN single point with density of states (3 atoms, 2,940 k-points): 23 s on 4 vCPUs (Intel Xeon).", "r²SCAN+SOC single point with density of states (3 atoms, 2,940 k-points): 46 s on 16 vCPUs (Intel Xeon).", "Together these used 32 vCPU-minutes."]}}